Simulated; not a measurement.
{"reaction": "WCl4 + H2 → WHCl3 + HCl", "what": "Exchange of Cl in tungsten tetrachloride with H2, in the gas", "about": "Each species is calculated as one uncharged molecule in vacuum, in its lowest form found, whatever its form in a real solid, liquid or vapour. Molecules are chosen to fill series, and some have never been made.", "series": ["Exchange of Cl in MCl4 with H2, in the gas", "Exchange of X in WX4 with H2, in the gas", "Exchange of Cl in WCl4 with a co-reactant, in the gas"], "method": {"program": "The DFT code, in Gaussian basis sets, with all electrons and scalar relativity (X2C).", "structures": "Shapes, conformers and spins were searched with the learned potential OrbMol-v2. The lowest few of each spin were then relaxed in PBE0-D3(BJ), which also gave the harmonic vibrations. That used x2c-TZVPPall on C and H, and the energies' basis on other atoms.", "energies": "Single points on those structures, each with a search for lower electronic states, in x2c-TZVPPall (quadruple zeta from K on) with added diffuse functions, and with no counterpoise correction. Open shells are unrestricted, and so is a singlet where that lowers it. Each species has the spin that is lowest in ωB97M-V, which is the main method. ωB97M(2) is a double hybrid. Its second-order term can fail badly for a partly filled d shell, above all in the first row.", "CCSD(T)": "On restricted Hartree–Fock orbitals, in x2c-TZVPPall, plus MP2's change on going to x2c-QZVPPall with added diffuse functions. Hf to Hg instead have cc-pwCVTZ-PP and cc-pwCVQZ-PP, with core potentials. The valence is correlated, with any shells just under it, and the rest is frozen. It isn't extrapolated to a complete basis.", "thermal_terms": "An ideal gas at 1 bar, of rigid rotors with PBE0-D3(BJ)'s unscaled harmonic vibrations. The entropy of modes under about 100 cm⁻¹ is damped by Grimme's formula. Only one conformer counts, so entropies and free energies of floppy molecules are rough. All the methods share these terms, and the spin–orbit shift.", "charges_and_bond_orders": "Intrinsic charges and spin populations come from the DFT code's own form of intrinsic atomic orbitals, and bond orders are Wiberg–Mayer indices in similar orbitals.", "spin_orbit_coupling": "Its shift is that of self-consistent two-component PBE0, in a triple-zeta basis with spin–orbit core potentials on heavy atoms. A light degenerate radical has its first-order lowering instead, and a free F, Cl or Br atom has its hydride's shift plus that lowering (an atom's from the DFT code's built-in PBE atom)."}, "check_against_measurements": "This reaction counts as unchecked, as the check had too few cases like it. On 30 measured exchange enthalpies (nearly all the mean, per ligand, of replacing all of a centre's halides, methyls or hydrides with HF or water), ωB97M-V is off by a mean of 5 kJ/mol (11%), and passes the marks that were set beforehand.", "check_of_the_search": "Of 139 random reactions that were searched again, with 2.5 times the effort and other random starts, 0 of 263 species and 2 of 32 saddles came out over 4 kJ/mol lower. The largest fall in a barrier was 41 kJ/mol (13%). The reaction enthalpies moved by a mean of 0.1 kJ/mol (0.04%). That leaves out 1 whose repeat hadn't ended.", "products_less_reactants": {"enthalpy_at_298_K_kJ_per_mol": {"ωB97M-V": 89.0, "PBE0-D3(BJ)": 94.7, "r²SCAN-D4": 106.2, "ωB97M(2)": 94.1, "CCSD(T)": 91.1}, "agreement": "The 5 values agree on its sign. They span 17 kJ/mol, or 19% of ωB97M-V's.", "its_parts_kJ_per_mol": {"ωB97M-V electronic energy": 84.9, "spin–orbit shift": 1.9, "PBE0-D3(BJ) zero-point energy": 5.5, "heating to 298 K": -3.2}, "PBE0-D3(BJ)_entropy_at_298_K_J_per_mol_K": 39, "ωB97M-V_Gibbs_energy_at_1_bar_kJ_per_mol": {"298 K": 77, "500 K": 69, "700 K": 60}, "D3(BJ)_dispersion's_part_of_PBE0's_value_kJ_per_mol": 5.3}, "barrier": {"path": "One step, in the reactant's spin, in which one molecule of the co-reactant binds to the centre, and passes a hydrogen to the leaving ligand's donor atom. No other mechanism was searched, and one may be faster. Oxidative addition followed by reductive elimination, a common path on a centre with d electrons to spare, wasn't searched.", "search": "It's the lowest found in 16 tries with the learned potential OrbMol-v2, refined in PBE0-D3(BJ). It was followed downhill to both sides in PBE0-D3(BJ) too.", "check_against_measurements": "This kind of step is unchecked, as the check had no such case. A check on 9 measured activation energies (of β-hydride elimination from alkyls of B, Al and Ga, and of the decay of SiH4, Si2H6 and GeH4) missed its marks, as only 5 gave a saddle in PBE0. With ωB97M-V added for such saddles, 9 of the same cases give one, and ωB97M-V is off by a mean of 10 kJ/mol (6.3%), and most on Si2H6, whose saddle lies under its products. Its changes between like molecules are 83% off, and too few are clear for a verdict.", "from_the_separate_reactants_to_the_saddle_without_tunnelling": {"enthalpy_at_298_K_kJ_per_mol": {"ωB97M-V": 120.9, "PBE0-D3(BJ)": 106.8, "r²SCAN-D4": 111.6, "ωB97M(2)": 120.4, "CCSD(T)": 123.7}, "agreement": "The 5 values agree on its sign. They span 17 kJ/mol, or 14% of ωB97M-V's.", "its_parts_kJ_per_mol": {"ωB97M-V electronic energy": 119.4, "spin–orbit shift": 1.4, "PBE0-D3(BJ) zero-point energy": 7.2, "heating to 298 K": -7.1}, "PBE0-D3(BJ)_entropy_at_298_K_J_per_mol_K": -101, "ωB97M-V_Gibbs_energy_at_1_bar_kJ_per_mol": {"298 K": 151, "500 K": 171, "700 K": 191}, "D3(BJ)_dispersion's_part_of_PBE0's_value_kJ_per_mol": -5.6}, "saddle_in_PBE0-D3(BJ)": {"imaginary_wavenumber_cm⁻¹": 453, "breaking": [{"bond": "H–H", "length_Å": 1.036, "order": 0.35}, {"bond": "W–Cl", "length_Å": 2.545, "order": 0.49}], "forming": [{"bond": "Cl–H", "length_Å": 1.609, "order": 0.39}, {"bond": "W–H", "length_Å": 1.77, "order": 0.49}], "moving_hydrogen's_intrinsic_charge_e": 0.17, "centre's_intrinsic_charge_e": 1.05, "atoms_Å": "W 0.000 0.000 0.000; Cl 1.410 -1.738 0.165; Cl -0.698 -0.228 -2.135; Cl 1.068 0.912 2.122; Cl -1.968 0.102 1.073; H 0.738 1.563 -0.381; H 0.972 1.495 0.626"}}, "rates": {"method": "Transition-state theory for this one path, with no tunnelling or recrossing, for a free precursor molecule in 100 Pa of the co-reactant. It's capped where the step or its reverse would outrun the collisions of hard spheres 5 Å across. Oxidative addition followed by reductive elimination, a common path on a centre with d electrons to spare, wasn't searched. It's the forward rate alone, in the high-pressure limit, so a small molecule at a reactor's pressure can be far slower, and a surface far faster. The rates aren't checked against measurements, and an error of 10 kJ/mol changes one 8-fold at 300 °C. The methods share their entropies, whose error can be tenfold too, and isn't in the spread.", "200 °C": {"log10_of_the_rate_per_s": {"ωB97M-V": -8.6, "PBE0-D3(BJ)": -7.0, "r²SCAN-D4": -7.6, "ωB97M(2)": -8.5, "CCSD(T)": -8.9}, "spread_across_methods_in_powers_of_ten": 1.9, "in_ωB97M-V": {"set_by": "the saddle", "ΔH_kJ_per_mol": 119, "log10_of_the_prefactor_of_exp(−ΔH/RT)_per_s": 4.5}}, "300 °C": {"log10_of_the_rate_per_s": {"ωB97M-V": -6.2, "PBE0-D3(BJ)": -4.9, "r²SCAN-D4": -5.3, "ωB97M(2)": -6.1, "CCSD(T)": -6.4}, "spread_across_methods_in_powers_of_ten": 1.5, "in_ωB97M-V": {"set_by": "the saddle", "ΔH_kJ_per_mol": 118, "log10_of_the_prefactor_of_exp(−ΔH/RT)_per_s": 4.6}}, "400 °C": {"log10_of_the_rate_per_s": {"ωB97M-V": -4.5, "PBE0-D3(BJ)": -3.4, "r²SCAN-D4": -3.8, "ωB97M(2)": -4.5, "CCSD(T)": -4.7}, "spread_across_methods_in_powers_of_ten": 1.3, "in_ωB97M-V": {"set_by": "the saddle", "ΔH_kJ_per_mol": 117, "log10_of_the_prefactor_of_exp(−ΔH/RT)_per_s": 4.6}}}, "species": [{"species": "WCl4", "name": "tungsten tetrachloride", "formula": "Cl4W", "spin": "triplet", "⟨S²⟩_in_ωB97M-V": 2.008, "spins_tried": ["singlet", "triplet"], "electronic_energies_of_other_low_spins_over_this_one_kJ_per_mol": {"broken-symmetry singlet (a mixture of spins, with ⟨S²⟩ = 1.00 in ωB97M-V)": {"ωB97M-V": 29.8, "PBE0-D3(BJ)": 31.6, "r²SCAN-D4": 35.5, "ωB97M(2)": 29.0}}, "starts_relaxed": {"by the learned potential": 22, "by DFT, until clearly higher": 11}, "in_PBE0-D3(BJ)": {"bonds_to_the_centre": [{"ligand": "Cl", "count": 4, "distances_Å": {"W–Cl": 2.237}, "bond_order": 1.03, "relaxed_force_constant_N_per_m": 295, "ligand's_intrinsic_charge_e": -0.28}], "angles_degrees": {"Cl–W–Cl": [109, 110]}, "centre's_charge_e": {"intrinsic": 1.14, "Bader": 1.99}, "centre's_intrinsic_spin_population": 1.68, "dipole_moment_D": 0.01, "highest_filled_level_eV": -6.56, "orbital_gap_eV": 3.63, "zero_point_energy_kJ_per_mol": 12.4, "entropy_at_298_K_J_per_mol_K": 379, "strongest_harmonic_infrared_bands_[cm⁻¹,km/mol]": [[413, 230]], "atoms_Å": "W 0.000 0.000 0.000; Cl 0.535 -2.168 0.118; Cl 0.093 0.672 -2.131; Cl 1.447 1.191 1.221; Cl -2.070 0.304 0.791"}}, {"species": "H2", "name": "hydrogen", "formula": "H2", "smiles": "[H][H]", "spin": "singlet"}, {"species": "WHCl3", "name": "trichlorohydridotungsten", "formula": "HCl3W", "spin": "triplet", "⟨S²⟩_in_ωB97M-V": 2.01, "spins_tried": ["singlet", "triplet"], "electronic_energies_of_other_low_spins_over_this_one_kJ_per_mol": {"broken-symmetry singlet (a mixture of spins, with ⟨S²⟩ = 1.00 in ωB97M-V)": {"ωB97M-V": 34.2, "PBE0-D3(BJ)": 34.6, "r²SCAN-D4": 33.6, "ωB97M(2)": 32.5}}, "starts_relaxed": {"by the learned potential": 34, "by DFT, until clearly higher": 10}, "in_PBE0-D3(BJ)": {"bonds_to_the_centre": [{"ligand": "H", "count": 1, "distances_Å": {"W–H": 1.664}, "bond_order": 0.91, "relaxed_force_constant_N_per_m": 256, "ligand's_intrinsic_charge_e": -0.12}, {"ligand": "Cl", "count": 3, "distances_Å": {"W–Cl": 2.232}, "bond_order": 1.03, "relaxed_force_constant_N_per_m": 294, "ligand's_intrinsic_charge_e": -0.29}], "angles_degrees": {"Cl–W–Cl": [118], "Cl–W–H": [99]}, "centre's_charge_e": {"intrinsic": 0.99, "Bader": 1.83}, "centre's_intrinsic_spin_population": 1.88, "dipole_moment_D": 0.51, "highest_filled_level_eV": -6.6, "orbital_gap_eV": 3.74, "zero_point_energy_kJ_per_mol": 26.3, "entropy_at_298_K_J_per_mol_K": 361, "strongest_harmonic_infrared_bands_[cm⁻¹,km/mol]": [[380, 13], [404, 2], [425, 208], [2097, 37]], "atoms_Å": "W 0.000 0.000 0.000; H 0.895 -1.067 -0.910; Cl 1.204 1.850 -0.335; Cl 0.175 -0.998 1.989; Cl -1.951 -0.170 -1.071"}}, {"species": "HCl", "name": "hydrogen chloride", "formula": "HCl", "smiles": "Cl", "spin": "singlet"}], "run_times": ["search over shapes, conformers and spins, with the learned potential OrbMol-v2, 4 runs (2 to 5 atoms): 9 to 23 s each on 4 vCPUs (AMD EPYC).", "PBE0-D3(BJ) relaxations and vibrations, in the DFT code, 4 runs (2 to 5 atoms): 3 to 3,323 s each on 4 vCPUs (AMD EPYC).", "single points in four functionals, with PBE0's charges and bond orders, in the DFT code, 7 runs (2 to 7 atoms): 8 to 275 s each on 4 vCPUs (AMD EPYC).", "PBE0 single points without and with spin–orbit coupling, in the DFT code, 5 runs (2 to 7 atoms): 3 to 79 s each on 4 vCPUs (AMD EPYC).", "CCSD(T) in a triple-zeta basis, and MP2 in a quadruple-zeta one, in the DFT code, 3 runs (5 to 7 atoms): 103 to 288 s each on 16 vCPUs (AMD EPYC).", "CCSD(T) in a triple-zeta basis, and MP2 in a quadruple-zeta one, in the DFT code, 2 runs (2 atoms): 3 s each on 4 vCPUs (AMD EPYC).", "search for the saddle point, with the learned potential OrbMol-v2 (7 atoms): 98 s on 4 vCPUs (AMD EPYC).", "PBE0-D3(BJ) saddle search and vibrations, in the DFT code (7 atoms): 1,240 s on 4 vCPUs (AMD EPYC)."]}